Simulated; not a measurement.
{"formula": "MgSiP2", "space_group": "Pna2_1", "property": "point defect", "of": {"defect": "Si on Mg's site"}, "method": {"name": "r²SCAN supercell at one k-point, searched from several starting structures in PBEsol, corrected for its size, and set against HSE06's band edges", "program": "VASP 6.6.1, with our DFT code for the band edges and the permittivity, and pydefect 0.10.1 for the correction"}, "notes": ["Charges from +2 to 0 were calculated, in a supercell of 64 atoms whose images lie 12.2 Å apart. There, at one mean-value k-point, away from Γ, VASP relaxed eleven defect structures with PBEsol, and then, with r²SCAN, the best at each charge that the defect held. A relaxation stops, often at its first step in the second functional, once it is predicted to gain under 4 meV more in the first or 8 meV in the second, and that gain is counted. One that runs out of steps may have up to 50 meV left. The size correction (after Kumagai and Oba) uses a static permittivity of 9.7 to 10.4 by axis.", "The remaining notes are on the crystal's structure and ground state.", "The gap in r²SCAN is typically 20 to 30% too narrow, by our tests."], "caution": "Some of these results are doubtful; see the notes after them.", "structure": {"cell": {"a": 6.574, "b": 8.04, "c": 6.349}, "sites": [["Mg", "4a", 0.0881, 0.1205, 0], ["Si", "4a", 0.0694, 0.626, 0.0038], ["P", "4a", 0.0524, 0.6072, 0.3593], ["P", "4a", 0.1029, 0.1458, 0.3997]], "relaxed_in": "r²SCAN", "starting_structure": "a calculated one from the Alexandria database"}, "values": {"host_band_gap_eV": 2.54, "stable_charges": [2, 1, 0], "further_charges_may_be_stable": true, "transition_levels": [{"charges": "+2/+1", "above_valence_band_eV": 1.3, "below_conduction_band_eV": 1.25}, {"charges": "+1/0", "above_valence_band_eV": 1.64, "below_conduction_band_eV": 0.91}], "formation_energy_with_fermi_level_at_valence_band_top_eV": {"+2": -1.26, "+1": 0.03, "0": 1.67}, "formation_energy_with_fermi_level_in_mid_gap_eV": 1.28, "growth_for_these_energies": {"favours_the_defect": "most", "chemical_potentials_from_elements_at_0_K_eV": {"Si": 0.0, "Mg": -1.37}, "in_equilibrium_with": ["solid SiP from the Materials Project"]}, "opposite_growth": {"chemical_potentials_from_elements_at_0_K_eV": {"Si": -0.48, "Mg": -1.25}, "in_equilibrium_with": ["solid Mg₃P₂ from the Materials Project", "solid MgP₄ from the Materials Project"], "adds_to_formation_energy_eV": 0.6}, "unpaired_electrons": {"+2": 0, "+1": 1, "0": 0}, "capture_of_a_carrier": {"charge_before": 1, "captures": "hole", "zero_phonon_line_eV": 1.3, "relaxation_energy_eV": 0.29, "mean_phonon_energy_meV": 35, "huang_rhys_factor": 8.4, "classical_barrier_to_nonradiative_capture_eV": 0.86, "emission_peak_if_radiative_eV": 1.0, "emission_width_at_300_K_eV": 0.31}}, "ground_state": {"method": "r²SCAN", "program": "our DFT code", "energy_above_hull_meV_per_atom": 0, "magnetic_order": "none"}, "notes_on_the_results": {"notes": ["Aligned by the mean electrostatic potential, HSE06's valence-band top lies 0.31 eV below r²SCAN's, and its conduction-band bottom 0.10 eV above r²SCAN's, whose gap is 2.13 eV with the supercell's settings. Unless it is said below, a deep level stays put while those edges move, so its depth changes by that edge's shift.", "At a charge of +2, it has 4 P at 2.31 to 2.37 Å, where Mg had 4 P at 2.53 to 2.56 Å. At a charge of +1, with one unpaired electron and 47% of the atoms' spin on one Si and one P, it has 4 P at 2.32 to 2.40 Å, where Mg had 4 P at 2.53 to 2.56 Å. At a charge of 0, it has 4 P at 2.37 to 2.47 Å, where Mg had 4 P at 2.53 to 2.56 Å.", "At a charge of +1 the defect can capture a hole from the valence-band top, which frees 1.30 eV. The atoms then move, by 2.4 amu^½ Å in mass-weighted distance, and give 0.29 eV to phonons, so the emission peaks at 1.00 eV. Of that relaxation, 0.04 eV is the correction for the cell's size, mostly for the ions' polarisation beyond it. The motion and its forces are only those within the cell. By the forces that set off that motion, the phonons' mean energy is 35 meV, and so the Huang–Rhys factor is 8.4. That makes the band 0.24 eV wide at half its height in the cold, and 0.31 eV at 300 K. The two states' parabolas cross 0.86 eV up, which is the classical barrier to capture without light. Any error in HSE06's gap passes into these energies. Stiff modes rule the phonons' mean energy, so the Huang–Rhys factor is a lower bound. In our tests in GaN, this method's emission peaks were 0.15 to 0.9 eV too low.", "No run was made at a negative charge, since the search stops where PBEsol shows no level of the defect's own for more electrons, so such a state isn't ruled out.", "With the Fermi level less than 0.63 eV above the valence-band top its energy is below zero, so it would form until it had pushed the Fermi level back.", "Only the nearest neighbours are listed, so longer bonds may be left out. HSE06 often makes so wide a gap too narrow, by a few tenths of an eV or, in the widest, by over 2 eV, so levels may lie further from one edge or both than is given, and one just inside the true gap may be missed. The edges' error also passes into the formation energies of charged states, and of those with a shallow or localised carrier.", "Another form of this crystal is 2 meV per atom lower, so this one may be unstable to a distortion that this supercell can't hold."], "on_the_method": {"known_error": "This sort of defect wasn't checked systematically, but donors' levels deeper than 0.1 eV were 0.4 eV from measured ones on average, and anion vacancies' 0.6 eV; formation energies were 0.5 eV off for Schottky and Frenkel pairs, nearly all in halides, and a like calculation of neutral oxygen vacancies was 0.8 eV off."}}, "run_times": {"this_property": ["Our DFT code, r²SCAN single point (16 atoms, 36 k-points): 12 s on 4 vCPUs (AMD EPYC).", "Our DFT code, HSE06 single point with band energies (16 atoms, 36 k-points, bands at 6 k-points): 2.0 min on 16 vCPUs (AMD EPYC).", "Our DFT code, r²SCAN single point with band energies (16 atoms, 64 k-points, bands at 4 k-points): 15 s on 4 vCPUs (AMD EPYC).", "Our DFT code, r²SCAN DFPT Γ-point phonons, permittivity and Born charges with their ground state (16 atoms, 48 k-points, 180-point k-mesh for the density and further k-points of its own for the field's response): 90 s on 16 vCPUs (AMD EPYC).", "pydefect, finite-size charge corrections, 10 runs: 2 to 3 s each on 4 vCPUs (Intel Xeon), summing to 21 s.", "Its runs, timed or not, include those on the perfect crystal, and any on an element, but not those behind its hull of competing phases."]}}